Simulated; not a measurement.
{"formula": "Sn2AsP", "space_group": "R-3m", "property": "band gap", "method": {"name": "HSE06, without phonons or spin–orbit coupling, but for the values that name the coupling", "program": "dft", "known_error": "In our tests HSE06 closed several narrow gaps, of up to 0.3 eV, and an optical one of 0.75 eV. A zero can also be false where the real crystal has a lower symmetry."}, "values": {"band_gap_eV": 0.0, "band_gap_with_spin_orbit_eV": 0.0}, "structure": {"cell": {"a": 3.994, "c": 19.597}, "sites": [["Sn", "6c", 0, 0, 0.2473], ["As", "3a", 0, 0, 0], ["P", "3b", 0, 0, 0.5]], "relaxed_in": "r²SCAN", "starting_structure": "a calculated one from the Alexandria database"}, "ground_state": {"method": "r²SCAN", "program": "dft", "energy_above_hull_meV_per_atom": 47, "band_gap_eV": 0.0, "band_gap_with_spin_orbit_eV": 0.0, "magnetic_order": "none"}, "notes_on_the_results": {"notes": ["When HSE06 is made self-consistent with spin–orbit coupling, there is still no gap."]}, "run_times": {"this_property": ["HSE06 single point with band energies (4 atoms, 196 k-points, bands at 11 k-points): 13 s on 16 vCPUs (Intel Xeon).", "r²SCAN+SOC single point with band energies (4 atoms, 338 k-points, with a search for the band edges over many further k-points): 10 s on 16 vCPUs (AMD EPYC).", "HSE06+SOC single point with band energies (4 atoms, 196 k-points, bands at 4 k-points): 82 s on 16 vCPUs (Intel Xeon).", "Together these used 28 vCPU-minutes."]}}